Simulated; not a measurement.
{"formula": "Ga2Hf5N3", "space_group": "R-3m", "property": "optical response and colour of a metal", "method": {"name": "r²SCAN", "program": "dft", "known_error": "In our tests on 21 metals, its reflectance near 633 nm missed the measured one by 4 percentage points in the median, but by 19 to 28 in copper, TiN and AuAl₂, and in an earlier test by 38 in VN."}, "notes": ["The spectrum is that of independent particles, without local fields or spin–orbit coupling. The free electrons' damping isn't calculated, but taken as 0.1 eV. The transitions between bands are smeared by 0.1 eV, and their lifetimes, which would smooth peaks and dips, are left out.", "A reflectance is a flat surface's at normal incidence, and the colour is that of its mirror reflection in daylight. They and ε are means over polarisations. The film is free-standing and has that mean ε, and the sunlight is AM1.5G. The sphere is far smaller than the wavelength, and a value for a range is a mean over photon energy. The dip is the lowest clear local minimum from 390 to 750 nm, and its place is only rough.", "The lowest plasmon is taken as the first energy at which ε₁ rises through zero with an ε₂ under 2, or under 5 if that zero is sharp. The strongest peak of energy loss can lie far higher. Over 8 eV ε₁ often grazes zero, so the plasmon can be many eV wide, and another zero could have counted. Its energy hasn't been tested against measurement."], "values": {"unscreened_plasma_energy_of_free_electrons_eV": 3.37, "least_unscreened_plasma_energy_over_polarisations_eV": 3.01, "polarisation_of_plasmon_and_onset": "across c", "lowest_plasmon_eV": 15.77, "interband_onset_eV": null, "reflectance_percent": {"450 nm": 56, "550 nm": 60, "633 nm": 55, "650 nm": 55}, "permittivity_at_633_nm": {"ε1": 4.5, "ε2": 26}, "dip_in_reflectance": {"wavelength_nm": 690, "reflectance_percent": 54}, "interband_ε2": {"0.5 eV": 61, "0.75 eV": 42, "1 eV": 31, "1.25 eV": 27, "1.5 eV": 27, "2 eV": 26, "3 eV": 14, "5 eV": 5.9}, "colour_CIELAB": {"L*": 81, "a*": -3, "b*": 2, "C*": 4}, "sunlight_absorbed_by_an_opaque_piece_percent": 42, "daylight_through_a_10_nm_film_percent": 17, "width_of_hyperbolic_range_eV": 0.0, "absorption_of_a_small_sphere_in_water_um2_per_um3": {"400 to 700 nm": 14, "700 to 1350 nm": 4.9}, "mean_interband_ε2_from_800_to_2500_nm": 35}, "structure": {"cell": {"a": 3.19, "c": 49.683}, "sites": [["Ga", "6c", 0, 0, 0.0967], ["Hf", "3a", 0, 0, 0], ["Hf", "6c", 0, 0, 0.1922], ["Hf", "6c", 0, 0, 0.2806], ["N", "3b", 0, 0, 0.5], ["N", "6c", 0, 0, 0.3591]], "relaxed_in": "r²SCAN", "starting_structure": "a calculated one, made by putting other elements into a structure from the Materials Project or the Crystallography Open Database and relaxing it with the learned potential PET-OMat"}, "ground_state": {"method": "r²SCAN", "program": "dft", "energy_above_hull_meV_per_atom": 49, "magnetic_order": "none"}, "notes_on_the_results": {"notes": ["The free electrons' plasma energy is 3.37 eV (3.5 across c and 3.0 along c). The plasmon is given for light polarised across c, where the crystal conducts best. That polarisation's ε₁ first rises through zero at 0.70 eV, but with an ε₂ of 45 that is too damped to count as a plasmon. The lowest zero that is sharp, or has little loss, is the plasmon at 15.77 eV.", "For light polarised across c, the ε₂ of the transitions between bands is already over 1 at 0.3 eV, the lowest energy that is looked at, so no onset is given. A clear window, in which it stays under 1 just above the plasmon, is looked for only where the plasmon lies under 5 eV.", "At 633 nm, depending on the polarisation, it reflects 56% across c and 54% along c, a contrast of 2 points.", "The absorption of a small sphere of it in water has no strong, clear peak between 0.5 and 5 eV, but rises to 62 μm² per μm³ by 5 eV. The sphere's plasmon needs ε₁ near −3.5 and a small ε₂.", "From 4.09 eV to 4.89 eV, ε₁ is negative for one polarisation and positive for another, and that is the widest of several such stretches. But to count as hyperbolic it has to be larger in size than ε₂ in both, and no such range is 0.05 eV wide. Within that stretch it comes nearest at 4.23 eV, where ε is −0.97 + 6.6i across c and 0.86 + 5.9i along c."]}, "run_times": {"this_property": ["r²SCAN single point with independent-particle optics (10 atoms, 484 k-points, 71 empty bands): 46 min on 4 vCPUs (AMD EPYC)."]}}